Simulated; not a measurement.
{"formula": "Li4SrYb2P4", "space_group": "Immm", "property": "magnetic ground state among collinear orders", "method": {"name": "r²SCAN", "program": "dft", "known_error": "On compounds of Ce, Yb and the actinides in our tests, it told rightly whether a magnet has a net moment or is an antiferromagnet in 29 of 41, and gave moments to 30 of 43 that have no magnetic order. Its competing phases and elements may have used any of our builds. Put on one zero, their energies agreed within 0.13 meV per atom in nine of ten, but about one magnetic run in fifty ended in another state."}, "notes": ["The moments are spins alone, and a site's is that within a sphere whose radius is about 0.4 of its atom's shortest bond.", "The values with spin–orbit coupling rest on a further run, with no atom moved and the spins started along c. All the others leave it out.", "r²SCAN binds trivalent Yb too weakly, by about 0.6 eV for each Yb atom beyond its usual error, and divalent YbCl₂ by 0.4, in our tests against measurement."], "caution": "Some of these results are doubtful; see the notes after them.", "values": {"magnetic_order": "ferromagnetic", "kind_of_order_is_decided_in_this_method": false, "net_moment_μB_per_formula_unit": 0.32, "magnetisation_T": 0.018, "site_moments_μB": {"Yb": 0.19}, "spin_polarisation_at_fermi_level_percent": -86, "with_spin_orbit": {"sizes_of_spin_moments_μB": {"Yb": 0.1}, "net_spin_moment_μB_per_formula_unit": 0.2}, "without_it_on_the_same_k_points": {"sizes_of_spin_moments_μB": {"Yb": 0.19}, "net_spin_moment_μB_per_formula_unit": 0.33}, "list_of_orders": [{"order": "parallel spins", "energy_meV_per_magnetic_atom": 0}, {"order": "spins opposed in none of the Yb–Yb pairs at 3.48 Å, half at 5.36 Å and all at 6.99 Å", "energy_meV_per_magnetic_atom": 0.1}, {"order": "spins opposed in none of the Yb–Yb pairs at 3.48 Å, all at 5.36 Å and none at 6.99 Å", "energy_meV_per_magnetic_atom": 0.2}, {"order": "spins opposed in all of the Yb–Yb pairs at 3.48 Å, half at 5.36 Å and none at 6.99 Å", "energy_meV_per_magnetic_atom": 1.2}]}, "structure": {"cell": {"a": 4.121, "b": 6.988, "c": 13.971}, "sites": [["Li", "8l", 0, 0.3068, 0.3216], ["Sr", "2a", 0, 0, 0], ["Yb", "4j", 0.5, 0, 0.3756], ["P", "4h", 0, 0.17, 0.5], ["P", "4i", 0, 0, 0.2223]], "relaxed_in": "r²SCAN", "starting_structure": "a calculated one from the Open Quantum Materials Database"}, "ground_state": {"method": "r²SCAN", "program": "dft", "energy_above_hull_meV_per_atom": 38}, "notes_on_the_results": {"notes": ["By their coarse meshes of k-points, the list's energies can be several meV off.", "The polarisation is averaged over about 0.1 eV, and is negative since it favours the minority spin.", "The magnetic order is undecided, since the lowest states are too close to rank with confidence. One of them has opposed spins and no net moment, and the values are for another. DFT often gives a metal weak moments that the real one lacks, so this one's may not be real.", "This is the lowest state found from 11 collinear starts. The list's distances and energies, per Yb, are from rougher runs with fewer k-points, on the structure relaxed from parallel spins. With the full k-points, and relaxed only where that promised a gain, the best other state lies within 0.1 meV per Yb of it. The list leaves out further states, from +1.5 up.", "r²SCAN puts ytterbium's filled 4f states too high, which often closes a gap, and then makes its magnetic order and spin polarisation unreliable.", "Spin–orbit coupling takes the ground state's density of states at the Fermi level from 0.52 to 1.94 per eV per atom. So large a change may come from a sharp peak, and is then unreliable.", "Its moment on Yb probably comes from its 4f states lying too high, since divalent Yb has none."]}}